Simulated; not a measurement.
{"formula": "Ni2CuSi", "space_group": "Fm-3m", "property": "relaxed structure and formation energy", "method": {"name": "r²SCAN", "program": "dft", "known_error": "On alloys and other crystals with few anions or none in our tests, it missed measured formation enthalpies by 0.05 eV per atom and volumes by 1.5% on average. Its competing phases and elements may have used any of our builds. Put on one zero, their energies agreed within 0.13 meV per atom in nine of ten, but about one magnetic run in fifty ended in another state."}, "notes": ["A learned potential took the relaxation's first steps, and DFT finished it. No distortion of lower symmetry was looked for, except any that an order of spins or orbitals brings, so the crystal may be unstable against one.", "The hull is built from a list of measured and predicted phases of these elements, in the same method. Most of those were relaxed by a learned potential and then loosely by DFT, which in a few left the potential's cell as it was.", "In our tests the cohesive energies of 22 transition metals missed by 0.4 eV per atom on average, and a compound carries its elements' errors in proportion.", "The states at the Fermi level are averaged over about 0.1 eV.", "The formation energy is relative to ferromagnetic fcc Ni, fcc Cu and diamond Si.", "Our list of phases has no other structure of this formula, so none was compared."], "structure": {"cell": {"a": 5.558}, "sites": [["Ni", "8c", 0.25, 0.25, 0.25], ["Cu", "4a", 0, 0, 0], ["Si", "4b", 0.5, 0.5, 0.5]], "relaxed_in": "r²SCAN", "before_relaxation": {"source": "a calculated one from the Alexandria database", "space_group": "Fm-3m", "cell": {"a": 5.623}, "sites": [["Ni", "8c", 0.25, 0.25, 0.25], ["Cu", "4a", 0, 0, 0], ["Si", "4b", 0.5, 0.5, 0.5]]}}, "values": {"formation_energy_eV_per_atom": -0.332, "energy_above_hull_meV_per_atom": 65, "cohesive_energy_eV_per_atom": 4.8, "band_gap_eV": 0.0, "states_at_fermi_level_per_eV_per_atom": 0.49, "unenhanced_sommerfeld_coefficient_mJ_per_K2_per_mol_of_atoms": 1.15, "density_g_per_cm3": 8.09, "volume_Å3_per_atom": 10.73, "magnetic_order": "none", "dimensions_of_bonding": 3, "is_polar": false, "nearest_neighbours_Å": {"Ni–Cu": 2.41, "Ni–Si": 2.41}, "neighbours": {"Ni": "4 Cu at 2.41 Å, 4 Si at 2.41 Å and 6 Ni at 2.78 Å", "Cu": "8 Ni at 2.41 Å and 6 Si at 2.78 Å", "Si": "8 Ni at 2.41 Å and 6 Cu at 2.78 Å"}, "shortest_distances_of_other_pairs_Å": {"Cu–Cu": 3.93, "Si–Si": 3.93}, "lowest_mixture_of_other_formulas": [{"formula": "Ni2Si", "space_group": "Pnma", "share_of_atoms": 0.75, "formation_energy_eV_per_atom": -0.529, "structure_is_from": "the Materials Project"}, {"formula": "Cu", "share_of_atoms": 0.25}], "energy_above_that_mixture_meV_per_atom": 65}, "notes_on_the_results": {"notes": ["No lower state came from starting with parallel or opposed spins."]}, "run_times": {"relaxation_and_ground_state": ["The learned potential PET-OMat, first guess at the structure, which DFT may not use (4 atoms): 11 s on 4 vCPUs (AMD EPYC).", "r²SCAN single point, 11 runs: from 3 s (4 atoms, 9×9×9 k-mesh, light settings) to 10 s (8 atoms, 512 k-points, spin-polarised, light settings) on 4 vCPUs, summing to 65 s.", "r²SCAN relaxation, 2 runs (4 atoms): 6 s (1,024 k-points, 5 steps) and 12 s (17×17×17 k-mesh, 4 steps) on 4 vCPUs.", "r²SCAN single point with band energies (4 atoms, 1,024 k-points, bands at 177 k-points): 5 s on 4 vCPUs (AMD EPYC).", "Together these used 6.6 vCPU-minutes."]}}